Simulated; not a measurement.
{"title": "S in place of Sb, by its depth in GaSb(110)", "sort": "surface segregation", "process": "epitaxy on GaSb from the vapour, or its doping, pretreatment or contamination", "equation": "S (deep) + Sb (shallow) → S (shallow) + Sb (deep)", "surface": "GaSb(110): unreconstructed, and the face of cleavage rather than the usual one of growth. It is clean.", "series": [{"series": "surface segregation, as the dopant changes (its sublattice: anion sites; crystal: GaSb; face: (110); cover: none)", "what_changes": "the dopant", "here": "S"}, {"series": "surface segregation, as the crystal changes (dopant: S; its sublattice: anion sites; face: (110); cover: none)", "what_changes": "the crystal", "here": "GaSb"}], "method": {"slab": "The slab has 9 atomic layers, and was built at the bulk's r²SCAN+rVV10 lattice constants. Its lowest layer is held, as is the underside's ending of H. The top's reconstruction and cover were chosen, and weren't tested against others. The dopant was relaxed from the lattice's sites, and from those with four neighbours in the lattice also with one bond stretched. No other form, such as an interstitial, was searched for. For this record DFT relaxed all but the 24 held atoms of the slab's 120 (Ga₅₄Sb₅₃H₁₂S), in a periodic cell of 12.95 by 12.21 Å at 90° (1.58 nm²) that is 32.5 Å high.", "dft": "Plane-wave PAW DFT in our DFT code, with a cutoff of 510 eV (around which the plane waves fade out), a 2×2 mesh of k-points shifted from Γ by 0.5 and 0.5 of a step, Gaussian smearing of 0.02 eV and a dipole correction. Structures were converged on r²SCAN+rVV10's own forces, to 0.03 eV/Å unless a doubt says otherwise, by our optimiser, in which a learned potential only chooses the next point. Each energy is then a single point with a search for lower electronic states, magnetic ones included. The values in HSE06-D3(BJ), rev-vdW-DF2 and RPBE are such single points on r²SCAN+rVV10's structures, and not those methods' own minima or saddles. RPBE has no dispersion term, so can put a state that dispersion binds, as it does a large adsorbed molecule, far too high. The values on a finer k-mesh are single points on the same structures.", "search": "Each slab was relaxed by DFT from the built lattice, with no search for rebuilt forms, so a lower form may exist.", "warnings": "The optimiser's points go through the program's interface for dynamics, which can warn of a trajectory's energy whenever the search jumps to an unrelated structure. A real change of electronic state at a given structure shows against its single point, and is then listed as a doubt."}, "known_errors": ["This sort of step missed our check against measurements. Against 6 measured segregation enthalpies on Si(001) and Ge(001), r²SCAN+rVV10 was off by 0.29 eV on average (53% of their mean size), and too low in 4. On the same structures the error was 0.30 eV (53%) in HSE06-D3(BJ), 0.26 eV (47%) in rev-vdW-DF2, 0.28 eV (51%) in RPBE. Of 9 differences over 0.3 eV between those cases, r²SCAN+rVV10 had the right sign in 8, and was off by 0.39 eV (72%) on average. The references are all one laboratory's, from growth that may not have reached equilibrium, and no compound was checked.", "On our structures, mostly of non-metals, VASP's single points repeated 133 of r²SCAN+rVV10's barriers to 0.008 eV on average (1% of their mean size), and 159 reaction energies to 0.012 eV (1%). A finer k-mesh moved such values by under 0.01 eV on average (under 1%), and by 0.17 eV at most.", "Segregation energies can depend more on the k-mesh than that average, where the dopant gives a carrier. A dopant can also give its carrier to the surface's own states, and its energy then needn't have levelled off by the deep reference's layer.", "Energies are electronic ones, extrapolated to no smearing, with no zero-point, thermal or entropy terms and no spin–orbit coupling. They hold for this slab and coverage, and the slab's size wasn't varied for this case."], "doubts": ["Some of these results are doubtful; see the notes after them."], "values": [{"quantity": "segregation energy to the top atomic layer", "definition": "The neutral slab's energy with the S atom there, less that with it in the sixth atomic layer, so it's negative where the shallower site is favoured. There is one S atom to 158 Å² of the face, so neither state is the dilute bulk's. A state whose carrier was spread out was also relaxed from the structure and moments of one in which it's trapped.", "eV": {"r²SCAN+rVV10": -0.89, "HSE06-D3(BJ)": -1.09, "rev-vdW-DF2": -0.59, "RPBE": -0.63, "r²SCAN+rVV10 on a finer k-mesh": -0.79}, "agreement": "The slab's 3 methods with dispersion agree on the sign, and span 0.50 eV, or 56% of r²SCAN+rVV10's value. RPBE, without dispersion, has the same sign as r²SCAN+rVV10."}, {"quantity": "segregation energy to the second atomic layer", "definition": "As for the value before, at this site.", "eV": {"r²SCAN+rVV10": -0.4, "HSE06-D3(BJ)": -0.48, "rev-vdW-DF2": -0.24, "RPBE": -0.26, "r²SCAN+rVV10 on a finer k-mesh": -0.29}, "agreement": "The slab's 3 methods with dispersion agree on the sign, and span 0.24 eV, or 60% of r²SCAN+rVV10's value. RPBE, without dispersion, has the same sign as r²SCAN+rVV10."}, {"quantity": "segregation energy to the third atomic layer", "definition": "As for the value before, at this site.", "eV": {"r²SCAN+rVV10": -0.05, "HSE06-D3(BJ)": -0.06, "rev-vdW-DF2": 0.01, "RPBE": 0.03, "r²SCAN+rVV10 on a finer k-mesh": -0.01}, "agreement": "The slab's 3 methods with dispersion lie on both sides of zero, and span 0.07 eV."}, {"quantity": "segregation energy to the fourth atomic layer", "definition": "As for the value before, at this site.", "eV": {"r²SCAN+rVV10": -0.16, "HSE06-D3(BJ)": -0.18, "rev-vdW-DF2": -0.09, "RPBE": -0.1, "r²SCAN+rVV10 on a finer k-mesh": -0.09}, "agreement": "The slab's 3 methods with dispersion agree on the sign, and span 0.09 eV, or 56% of r²SCAN+rVV10's value. RPBE, without dispersion, has the same sign as r²SCAN+rVV10."}], "notes": ["HSE06-D3(BJ)'s values are less sure, since the program warned of the state “S in the third atomic layer” (gap may close)."], "states": {"about": "All of these are r²SCAN+rVV10's, unless a key names another method. An atom's number is its place in the cell, and a bonded neighbour is any atom within about 1.3 times the sum of the covalent radii, which at a saddle can be a mere contact. Atoms' moments are Hirshfeld's. A slab's gap and edges are those of the whole thin slab at its k-points, surface states and underside included, so they aren't the material's own. Those points omit Γ, so they can overstate even the slab's gap, and serve only to compare states. The dipole is the whole cell's, and is positive where its positive end is on top.", "each": [{"state": "S in the top atomic layer", "formula": "Ga₅₄Sb₅₃H₁₂S", "forms_relaxed_by_dft": 1, "bonded_neighbours_Å": {"S4": "Ga8 2.32, Ga16 2.34, Ga7 2.57"}, "bader_charges_e": {"S4": -0.93}, "moments_muB": {"cell": 1.0, "Ga7": 0.43, "Sb6": 0.15}, "gap_eV": {"r²SCAN+rVV10": 0.74, "HSE06-D3(BJ)": 0.97}, "band_edges_from_the_vacuum_eV": {"r²SCAN+rVV10": {"highest_filled": -4.61, "lowest_empty": -3.86}, "HSE06-D3(BJ)": {"highest_filled": -4.65, "lowest_empty": -3.68}}, "dipole_e_Å": 0.0, "positions_Å": "S4 2.25 4.45 24.32; Ga7 0.09 5.82 24.63; Ga8 4.30 5.49 24.02; Ga16 2.18 3.01 22.48"}, {"state": "S in the second atomic layer", "formula": "Ga₅₄Sb₅₃H₁₂S", "forms_relaxed_by_dft": 2, "bonded_neighbours_Å": {"S20": "Ga32 2.43, Ga22 2.49, Ga23 2.49, Ga8 2.56"}, "bader_charges_e": {"S20": -0.95}, "moments_muB": {"cell": 1.0, "Ga8": 0.42, "Sb4": 0.12, "Sb5": 0.12}, "gap_eV": {"r²SCAN+rVV10": 0.62, "HSE06-D3(BJ)": 0.87}, "band_edges_from_the_vacuum_eV": {"r²SCAN+rVV10": {"highest_filled": -4.54, "lowest_empty": -3.91}, "HSE06-D3(BJ)": {"highest_filled": -4.58, "lowest_empty": -3.7}}, "dipole_e_Å": -0.1, "positions_Å": "Ga8 4.32 6.21 24.42; S20 4.32 7.58 22.25; Ga22 2.28 8.98 22.45; Ga23 6.36 8.98 22.45; Ga32 4.32 6.08 20.35"}, {"state": "S in the third atomic layer", "formula": "Ga₅₄Sb₅₃H₁₂S", "forms_relaxed_by_dft": 2, "bonded_neighbours_Å": {"S28": "Ga40 2.47, Ga16 2.52, Ga31 2.55, Ga32 2.55"}, "bader_charges_e": {"S28": -0.93}, "moments_muB": {"cell": 1.0, "Ga3": 0.2}, "gap_eV": {"r²SCAN+rVV10": 0.19, "HSE06-D3(BJ)": 0.26}, "band_edges_from_the_vacuum_eV": {"r²SCAN+rVV10": {"highest_filled": -4.04, "lowest_empty": -3.85}, "HSE06-D3(BJ)": {"highest_filled": -3.9, "lowest_empty": -3.64}}, "dipole_e_Å": -0.06, "positions_Å": "Ga16 2.16 3.02 22.38; S28 2.16 4.41 20.29; Ga31 0.09 5.91 20.31; Ga32 4.23 5.91 20.31; Ga40 2.16 3.00 18.26"}, {"state": "S in the fourth atomic layer", "formula": "Ga₅₄Sb₅₃H₁₂S", "forms_relaxed_by_dft": 2, "bonded_neighbours_Å": {"S44": "Ga56 2.46, Ga47 2.49, Ga46 2.49, Ga32 2.64"}, "bader_charges_e": {"S44": -0.93}, "moments_muB": {"cell": 1.0, "Ga8": 0.18, "Ga32": 0.12}, "gap_eV": {"r²SCAN+rVV10": 0.22, "HSE06-D3(BJ)": 0.36}, "band_edges_from_the_vacuum_eV": {"r²SCAN+rVV10": {"highest_filled": -4.15, "lowest_empty": -3.93}, "HSE06-D3(BJ)": {"highest_filled": -4.09, "lowest_empty": -3.73}}, "dipole_e_Å": -0.18, "positions_Å": "Ga32 4.32 6.06 20.19; S44 4.32 7.59 18.04; Ga46 2.25 8.99 18.14; Ga47 6.38 8.99 18.14; Ga56 4.32 6.11 16.09"}, {"state": "S in the sixth atomic layer", "formula": "Ga₅₄Sb₅₃H₁₂S", "forms_relaxed_by_dft": 3, "bonded_neighbours_Å": {"S68": "Ga80 2.48, Ga56 2.51, Ga70 2.53, Ga71 2.53"}, "bader_charges_e": {"S68": -0.91}, "moments_muB": {"cell": 1.0}, "gap_eV": {"r²SCAN+rVV10": 0.09, "HSE06-D3(BJ)": 0.18}, "band_edges_from_the_vacuum_eV": {"HSE06-D3(BJ)": {"highest_filled": -3.77, "lowest_empty": -3.59}}, "dipole_e_Å": -0.09, "positions_Å": "Ga56 4.32 6.07 15.87; S68 4.32 7.51 13.81; Ga70 2.25 8.97 13.83; Ga71 6.39 8.97 13.83; Ga80 4.32 6.07 11.79"}]}, "notes_on_the_results": {"doubts": ["In the deep reference the dopant's carrier is spread out, while with the dopant in some shallower sites it's trapped on one other atom. Those values include that trapping, which a hybrid tends to favour."]}, "run_times": ["r²SCAN+rVV10 relaxation in our DFT code, with the learned potential PET-MAD choosing the steps, 10 runs (120 atoms): 354 to 1,591 s each on 32 vCPUs (AMD EPYC, Intel Xeon).", "r²SCAN+rVV10 single point in our DFT code, with a search for lower electronic states, 10 runs (120 atoms): 183 to 994 s each on 32 vCPUs (AMD EPYC, Intel Xeon).", "rev-vdW-DF2 single point in our DFT code, with a search for lower electronic states, 5 runs (120 atoms): 169 to 651 s each on 32 vCPUs (AMD EPYC).", "RPBE single point in our DFT code, with a search for lower electronic states, 5 runs (120 atoms): 213 to 791 s each on 32 vCPUs (AMD EPYC, Intel Xeon).", "HSE06-D3(BJ) single point in our DFT code, with a search for lower electronic states, 5 runs (120 atoms): 41 to 48 s each on one H100.", "r²SCAN+rVV10 single point in our DFT code, with a search for lower electronic states, 5 runs (120 atoms): 540 to 1,006 s each on 60 vCPUs (AMD EPYC)."]}